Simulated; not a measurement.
{"formula": "Zr5Sn3Se", "space_group": "P6_3/mcm", "property": "surface energy and work function", "of": {"face": "(1 1 -2 2)", "termination": "Sn, with 2 Zr at 0.14 Å beneath it as cut"}, "method": {"name": "r²SCAN on a slab", "program": "dft", "known_error": "In our r²SCAN tests, work functions were 0.2 eV too low on average and up to 0.7 (37 faces of 16 crystals), and five elements' mean surface energies within 21% of measurement; compounds' are untested."}, "notes": ["The surface stress is rough: in our test on one face of a metal, it went from 0.8 to 1.9 N/m with the mesh and the thickness.", "The cut breaks 19.1 Zr–Sn (2.94 to 3.24 Å), 17.8 Zr–Zr (3.03 to 3.78 Å) and 3.8 Zr–Se (2.72 Å) bonds per nm², besides 3.8 Sn–Sn (3.52 Å) and 1.3 Se–Se (3.03 Å) contacts, for the two new faces together.", "The slab is bare and stoichiometric. A learned potential (PET-OMat) chose its cut and starting positions, from which r²SCAN relaxed it. A reconstruction may have been missed, and no other thickness was tried.", "The values leave out spin–orbit coupling."], "values": {"surface_energy_J_per_m2": 1.31, "work_function_eV": 3.96, "tensile_surface_stress_averaged_over_directions_N_per_m": 1.7, "outer_atoms_move_out_from_slab_middle_A": {"Sn": -0.1}}, "structure": {"cell": {"a": 8.62, "c": 6.056}, "sites": [["Zr", "4d", "1/3", "2/3", 0], ["Zr", "6g", 0.2626, 0, 0.25], ["Sn", "6g", 0.6038, 0, 0.25], ["Se", "2b", 0, 0, 0]], "relaxed_in": "r²SCAN", "starting_structure": "a calculated one from the Materials Project", "slab": {"atoms": 90, "thickness_A": 12.4, "surface_cell": {"a": 10.53, "b": 14.93, "gamma": 90.0}}}, "ground_state": {"method": "r²SCAN", "program": "dft", "energy_above_hull_meV_per_atom": 0, "magnetic_order": "none"}, "run_times": {"this_property": ["The learned potential PET-OMat, first guess at the structure, which DFT may not use (18 atoms): 9 s on 4 vCPUs (Intel Xeon).", "The learned potential PET-OMat, screening and relaxations of candidate slabs, 4 runs: from 59 s (at most 152 atoms, 1 face) to 3.4 min (at most 112 atoms, 11 faces) on 16 vCPUs (AMD EPYC), summing to 7.2 min.", "r²SCAN relaxation in a fixed cell (90 atoms, 12 k-points, cell with vacuum, 5 steps): 7 s on one H100 GPU.", "r²SCAN relaxation in a fixed cell (72 atoms, 15 k-points, cell with vacuum, 6 steps): 5.1 min on 16 vCPUs (Intel Xeon).", "r²SCAN single point, 4 runs: from 82 s (36 atoms, 308 k-points) to 2.5 min (90 atoms, 24 k-points, cell with vacuum) on 16 vCPUs (AMD EPYC), summing to 7.8 min.", "r²SCAN relaxation in a fixed cell, 3 runs (36 atoms, cell with vacuum): from 26 s (25 k-points, 4 steps) to 68 s (30 k-points, 7 steps) on 16 vCPUs (AMD EPYC), summing to 2.2 min.", "r²SCAN single point, 5 runs: from 20 s (18 atoms, 539 k-points) to 52 s (36 atoms, 63 k-points, cell with vacuum) on 16 vCPUs (AMD EPYC), summing to 3.2 min.", "Together these used 6.8 vCPU-hours and 7 s of an H100.", "These runs were for 5 cuts of its faces together."]}}